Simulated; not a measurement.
{"formula": "SrLa2Pd", "space_group": "Cmcm", "property": "Bader charges", "method": {"name": "r²SCAN, with Bader's analysis of the density", "program": "our DFT code", "known_error": "In our tests on over 100 crystals, our DFT code's and VASP's mean charges of an element differed by 0.01 e in the median, and by about 0.3 e at most, in perchlorates, where our DFT code's match a calculation with all the electrons."}, "notes": ["A Bader charge is not an oxidation state: in a salt it's usually smaller, and in an alloy it also counts how the atoms share the space.", "Our own script averages the atoms' charges, and gives any maximum of the density on a bond between two like atoms of a non-metal or metalloid to those atoms.", "Electrons between the atoms, as in an electride, count as an atom's unless the density has a maximum there.", "The remaining notes are on the crystal's structure and ground state.", "r²SCAN can give a metal moments that are too large, or that the real one lacks, and can choose the wrong order."], "values": {"mean_charges_e": {"Sr": 1.08, "La": 0.44, "Pd": -1.97}, "mean_basin_volumes_Å3": {"Sr": 25.5, "La": 39.0, "Pd": 36.9}}, "structure": {"cell": {"a": 4.104, "b": 13.144, "c": 10.413}, "sites": [["Sr", "4c", 0, 0.0771, 0.25], ["La", "8f", 0, 0.3522, 0.068], ["Pd", "4c", 0, 0.7758, 0.25]], "relaxed_in": "r²SCAN", "starting_structure": "a calculated one from the Alexandria database"}, "ground_state": {"method": "r²SCAN", "program": "our DFT code", "energy_above_hull_meV_per_atom": 89, "magnetic_order": "ferromagnetic", "kind_of_order_is_decided_in_this_method": false}, "run_times": {"this_property": ["Our DFT code, r²SCAN single point with Bader charges (8 atoms, 324 k-points, spin-polarised): 60 s on 16 vCPUs (Intel Xeon)."]}}